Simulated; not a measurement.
{"material": "amorphous SiO₂/largely crystalline HfO₂ with an oxide layer of 75% Dy and 25% Zr", "family": "dipole layers between amorphous silica and largely crystalline hafnia", "design": {"dopant": "Dy", "codopant": "Zr", "share": 25}, "added_cations_1e14_per_cm2": {"Dy": 5.44, "Zr": 1.81}, "method": "Learned potentials made this structure. NEP89 quenched the two films, and PET-MAD relaxed them, and then, with every mass set to 25 u, melted the middle of the stack at 5000 K, held it at 3200 K for 4.5 ps, cooled it to 1400 K in 9 ps and then to 100 K, and relaxed it. r²SCAN in our DFT code at 500 eV (PAW, Γ point, dipole correction) then relaxed it for up to 12 steps, towards 0.12 eV/Å. Atoms tagged 0 stayed where the potentials put them, and those tagged 2 moved as one body. The undoped stacks' and crystalline oxides' values were calculated beforehand in our DFT code, with the same PAW files. A threshold shift is the vacuum step of a blank, which is the same stack with a layer of HfO₂, less this stack's. The learned potential is poor for open 4f shells, so it melted Y in place of Dy, and only the DFT relaxation tells the two apart. There Dy is trivalent, with its 4f electrons held in the core, so their levels are left out of the gap.", "check_against_measurements": "This method missed its check: for six elements, differences between mean shifts were 0.32 V off, where 0.25 was allowed and predicting no change gives 0.44. That supports a large change's direction, and not its size. The other quantities are unchecked. Measured with Dy alone, in other stacks: about −0.25 V from a 1 nm cap, of which an unknown share reached the interface (Van Elshocht et al., Journal of Vacuum Science and Technology B 27, 209, 2009). No measured shift was compared for Zr.", "limits": "There is no silicon channel, gate metal or fixed charge, and the layer was put at the interface by hand. The potentials have no explicit long-range electrostatics. PET-MAD's energies favour large dipoles more than r²SCAN's do, so it probably exaggerates differences between layers. The slab's free faces can set its gap. The melt's height is fixed by an assumed volume for each oxide, which the added thickness mostly repeats.", "note": "This is one small glass. Its step scatters from glass to glass by 0.6 to 1.2 V, depending on the layer, so only the mean of many is a prediction. A state's shares are as our DFT code divides it among the atoms, and another division would give other shares.", "caution": "Some of these results are doubtful; see the notes after them.", "zero_of_the_shifts": "The blank only adds HfO₂ to HfO₂, which should shift nothing, yet its vacuum step lies 0.26 ± 0.05 V from that of the stack with no layer, for an unknown cause. So the zero of these shifts is unsure by about that much, and those from the blank were mostly more negative than the measured ones.", "threshold_shift_of_all_cells_V": {"mean": -0.361, "standard_error": 0.074, "cells": 127, "mean_from_the_stack_with_no_layer": -0.1}, "r2SCAN": {"vacuum_step_hafnia_less_silica_eV": -1.754, "slab_gap_eV": 4.315, "highest_filled_state_shares": {"O": 0.94, "Si": 0.01, "Hf": 0.04, "Dy": 0.01, "Zr": 0.0}, "lowest_empty_state_shares": {"O": 0.4, "Si": 0.0, "Hf": 0.6, "Dy": 0.0, "Zr": 0.0}, "threshold_shift_V": 0.128, "largest_force_left_eV_per_angstrom": 0.255, "dopants": {"Dy": {"effective_coordination_number": 5.64, "oxygen_bond_angstrom": 2.286, "share_of_its_oxygens_on_Si": 0.38, "share_of_its_oxygens_on_Hf": 0.76}, "Zr": {"effective_coordination_number": 4.51, "oxygen_bond_angstrom": 2.058, "share_of_its_oxygens_on_Si": 0.55, "share_of_its_oxygens_on_Hf": 0.45}}, "Si_O_Si_bridges": 39, "oxygens_on_one_Si": 18, "O_O_bonds": 0}, "structure_from_the_learned_potentials": {"cell_angstrom": [10.5, 10.5, 29.0], "elements": "O Si O O O O O O O O O O O Si Si Si O O Si Si O O O O Si Si O Si Si O Si O Si O O O O Si O Si Si O O O Si O O O O O Si O O O O O O O Si O Si O Si O O Si Si Si Si O O O O Hf O O O Hf O O O Hf O O Hf O O Hf Hf O O Hf O O O O Hf O O O O Hf Hf O Hf O Hf Hf O Hf O O O Hf O O Hf O O Hf O O O Hf Hf O Hf O O O O Hf Hf O O Hf O O O O O Hf O O O O O Dy O Dy O O O O O O O Zr O O Dy Dy Zr Dy Dy", "tags": "100110001110111100110010000011100110110001111101011010011110000111001100121121222111221122211111122121222221211212221121221121112212211221112221111111111111111111111", "positions_angstrom": [[7.032, 8.825, 13.447], [8.002, 7.991, 5.976], [7.133, 3.147, 7.347], [7.856, 6.653, 9.485], [1.416, 6.401, 10.836], [8.863, 3.274, 5.439], [6.727, 7.056, 5.589], [1.797, 2.548, 8.426], [9.266, 8.237, 12.125], [6.106, 9.409, 15.842], [2.73, 3.732, 13.398], [3.029, 1.208, 6.512], [0.432, 10.163, 11.443], [5.825, 8.453, 14.525], [6.007, 2.646, 13.042], [3.2, 5.182, 13.886], [7.755, 9.486, 5.314], [6.931, 1.698, 5.09], [4.523, 4.88, 11.353], [0.838, 1.217, 11.788], [6.109, 5.636, 7.722], [7.339, 0.576, 7.45], [0.625, 4.399, 9.5], [2.779, 5.827, 8.328], [5.842, 5.8, 6.135], [6.678, 1.872, 8.217], [9.803, 2.257, 7.895], [6.895, 0.259, 5.892], [4.731, 9.216, 9.534], [9.792, 4.586, 13.462], [8.562, 8.417, 13.643], [10.271, 7.116, 8.107], [10.006, 3.238, 6.576], [9.367, 9.612, 14.347], [5.909, 10.188, 10.145], [5.298, 10.439, 5.894], [5.635, 5.567, 10.392], [6.93, 0.726, 10.829], [10.113, 4.796, 7.022], [2.876, 5.554, 6.728], [8.895, 7.682, 8.766], [7.132, 1.941, 9.754], [6.479, 1.331, 12.233], [0.097, 1.718, 13.145], [9.506, 9.495, 11.101], [4.927, 2.013, 14.095], [8.03, 8.326, 7.561], [3.207, 4.514, 10.49], [1.516, 6.285, 6.143], [7.254, 3.382, 13.821], [9.195, 0.856, 16.828], [4.183, 9.732, 8.06], [8.356, 0.084, 11.206], [0.881, 2.665, 5.927], [4.234, 6.1, 6.004], [9.475, 8.858, 9.66], [3.626, 9.109, 10.714], [2.417, 1.07, 12.156], [1.984, 5.346, 9.755], [3.01, 3.944, 6.534], [10.464, 6.344, 6.683], [6.355, 4.455, 5.32], [4.367, 0.51, 7.097], [8.924, 6.973, 14.253], [0.257, 2.033, 10.513], [6.245, 6.414, 9.164], [2.219, 2.569, 6.846], [7.271, 3.165, 5.734], [0.39, 2.822, 9.121], [5.456, 7.816, 9.158], [9.401, 7.14, 5.677], [5.075, 1.674, 8.0], [7.447, 10.17, 19.933], [9.175, 10.12, 23.482], [3.92, 1.68, 20.204], [0.339, 2.03, 20.359], [5.675, 8.657, 22.089], [9.155, 6.109, 19.746], [2.175, 0.88, 21.902], [2.176, 3.405, 22.09], [7.426, 0.914, 23.858], [2.723, 2.081, 14.506], [4.017, 7.326, 20.215], [9.086, 4.038, 16.373], [7.424, 7.538, 22.378], [3.923, 6.164, 23.85], [5.265, 9.955, 18.519], [2.321, 6.647, 16.224], [2.175, 10.122, 23.483], [3.926, 8.972, 23.91], [9.173, 0.874, 21.899], [5.825, 0.986, 19.741], [5.284, 3.602, 11.971], [7.496, 4.898, 19.176], [1.897, 2.392, 18.312], [7.418, 7.268, 20.259], [7.626, 3.417, 17.822], [3.925, 0.914, 23.853], [2.175, 8.655, 22.091], [0.231, 10.063, 19.771], [5.676, 6.131, 21.897], [0.529, 8.502, 18.542], [3.925, 2.289, 22.383], [9.175, 3.4, 22.094], [5.675, 4.874, 23.479], [7.422, 3.724, 23.908], [3.924, 7.54, 22.38], [0.576, 3.52, 17.426], [7.424, 8.972, 23.905], [3.929, 8.423, 18.367], [3.814, 5.2, 15.405], [0.426, 3.721, 23.908], [7.501, 2.208, 20.177], [5.676, 10.123, 23.482], [9.177, 8.651, 22.09], [0.422, 6.162, 23.858], [9.144, 0.82, 19.833], [2.405, 0.095, 14.513], [9.178, 6.124, 21.898], [2.011, 0.986, 19.716], [2.169, 6.128, 21.9], [3.926, 3.724, 23.908], [6.361, 4.317, 16.632], [0.734, 9.58, 14.973], [0.424, 7.535, 22.384], [3.702, 2.039, 16.225], [5.693, 6.02, 19.778], [0.401, 7.242, 20.231], [0.426, 8.971, 23.91], [7.424, 6.165, 23.85], [1.0, 3.052, 15.448], [2.175, 4.872, 23.482], [7.424, 2.287, 22.384], [2.126, 7.207, 18.322], [2.406, 9.787, 18.636], [0.425, 2.286, 22.382], [5.675, 3.406, 22.088], [9.239, 7.462, 18.274], [4.242, 4.732, 19.275], [7.993, 1.496, 15.963], [5.678, 0.88, 21.901], [9.175, 4.872, 23.482], [0.423, 0.912, 23.854], [9.388, 2.047, 18.047], [0.834, 8.183, 16.38], [4.488, 8.921, 13.694], [1.875, 6.116, 14.234], [7.472, 5.366, 14.951], [0.105, 0.69, 16.109], [4.21, 3.87, 17.214], [4.098, 5.8, 12.662], [6.056, 6.904, 14.867], [1.402, 8.497, 13.332], [8.931, 10.093, 17.787], [5.654, 7.189, 18.2], [3.694, 7.959, 16.451], [2.077, 4.903, 17.335], [2.972, 9.521, 12.589], [10.496, 4.747, 19.036], [6.024, 2.097, 17.984], [7.28, 8.67, 18.347], [5.714, 0.997, 15.974], [9.67, 2.991, 14.404], [0.305, 6.477, 12.688], [2.151, 5.555, 19.711]]}, "structure_after_r2SCAN": {"cell_angstrom": [10.5, 10.5, 29.0], "elements": "O Si O O O O O O O O O O O Si Si Si O O Si Si O O O O Si Si O Si Si O Si O Si O O O O Si O Si Si O O O Si O O O O O Si O O O O O O O Si O Si O Si O O Si Si Si Si O O O O Hf O O O Hf O O O Hf O O Hf O O Hf Hf O O Hf O O O O Hf O O O O Hf Hf O Hf O Hf Hf O Hf O O O Hf O O Hf O O Hf O O O Hf Hf O Hf O O O O Hf Hf O O Hf O O O O O Hf O O O O O Dy O Dy O O O O O O O Zr O O Dy Dy Zr Dy Dy", "tags": "100110001110111100110010000011100110110001111101011010011110000111001100121121222111221122211111122121222221211212221121221121112212211221112221111111111111111111111", "positions_angstrom": [[6.814, 8.613, 13.173], [8.002, 7.991, 5.976], [7.133, 3.147, 7.347], [7.847, 6.675, 9.505], [1.448, 6.4, 10.79], [8.863, 3.274, 5.439], [6.727, 7.056, 5.589], [1.797, 2.548, 8.426], [9.158, 8.183, 11.939], [6.076, 9.18, 15.69], [2.654, 3.724, 13.185], [3.029, 1.208, 6.512], [0.426, 10.127, 11.358], [5.698, 8.278, 14.359], [5.888, 2.452, 13.007], [3.054, 5.181, 13.703], [7.755, 9.486, 5.314], [6.931, 1.698, 5.09], [4.518, 4.814, 11.309], [0.884, 1.172, 11.653], [6.109, 5.636, 7.722], [7.339, 0.576, 7.45], [0.617, 4.399, 9.498], [2.779, 5.827, 8.328], [5.842, 5.8, 6.135], [6.678, 1.872, 8.217], [9.803, 2.257, 7.895], [6.895, 0.259, 5.892], [4.732, 9.169, 9.502], [9.605, 4.508, 13.206], [8.36, 8.295, 13.414], [10.271, 7.116, 8.107], [10.006, 3.238, 6.576], [9.083, 9.532, 14.122], [6.006, 10.061, 10.017], [5.298, 10.439, 5.894], [5.674, 5.476, 10.381], [6.892, 0.656, 10.774], [10.113, 4.796, 7.022], [2.876, 5.554, 6.728], [8.895, 7.682, 8.766], [7.104, 1.922, 9.762], [6.219, 1.141, 12.13], [0.25, 1.672, 13.055], [9.47, 9.511, 11.027], [4.781, 1.903, 14.059], [8.03, 8.326, 7.561], [3.216, 4.443, 10.423], [1.516, 6.285, 6.143], [7.248, 3.07, 13.705], [8.82, 0.792, 16.616], [4.183, 9.732, 8.06], [8.356, 0.133, 11.228], [0.881, 2.665, 5.927], [4.234, 6.1, 6.004], [9.453, 8.945, 9.559], [3.633, 9.116, 10.69], [2.459, 1.016, 12.004], [2.002, 5.323, 9.731], [3.01, 3.944, 6.534], [10.464, 6.344, 6.683], [6.355, 4.455, 5.32], [4.367, 0.51, 7.097], [8.743, 6.866, 14.039], [0.232, 2.013, 10.455], [6.24, 6.381, 9.17], [2.219, 2.569, 6.846], [7.271, 3.165, 5.734], [0.38, 2.835, 9.09], [5.369, 7.726, 9.154], [9.401, 7.14, 5.677], [5.075, 1.674, 8.0], [7.108, 10.097, 19.389], [8.826, 10.0, 23.205], [3.562, 1.562, 19.951], [-0.01, 1.936, 20.092], [5.326, 8.537, 21.812], [8.8, 6.007, 19.454], [1.826, 0.76, 21.625], [1.827, 3.285, 21.813], [7.076, 0.794, 23.581], [2.429, 2.075, 14.265], [3.672, 7.265, 19.95], [8.836, 3.811, 16.079], [7.075, 7.418, 22.101], [3.574, 6.045, 23.573], [4.854, 10.001, 18.072], [2.026, 6.614, 15.999], [1.826, 10.002, 23.206], [3.577, 8.852, 23.633], [8.824, 0.754, 21.622], [5.466, 0.921, 19.45], [5.269, 3.573, 12.019], [7.15, 4.791, 18.878], [1.504, 2.237, 18.024], [7.096, 7.175, 19.985], [7.249, 3.234, 17.549], [3.576, 0.794, 23.576], [1.826, 8.535, 21.814], [-0.086, 9.938, 19.613], [5.327, 6.011, 21.62], [0.142, 8.454, 18.271], [3.576, 2.17, 22.106], [8.826, 3.28, 21.817], [5.326, 4.754, 23.202], [7.073, 3.604, 23.631], [3.574, 7.421, 22.103], [0.281, 3.458, 17.159], [7.075, 8.852, 23.628], [3.578, 8.377, 18.134], [3.581, 5.235, 15.241], [0.077, 3.601, 23.631], [7.149, 2.079, 19.913], [5.327, 10.003, 23.205], [8.828, 8.531, 21.813], [0.073, 6.042, 23.581], [8.843, 0.699, 19.578], [2.206, 0.047, 14.391], [8.829, 6.004, 21.62], [1.659, 0.889, 19.453], [1.82, 6.009, 21.623], [3.577, 3.604, 23.631], [6.135, 4.236, 16.322], [0.457, 9.615, 14.75], [0.076, 7.415, 22.107], [3.303, 2.024, 16.027], [5.388, 5.975, 19.498], [0.032, 7.153, 19.946], [0.077, 8.851, 23.633], [7.075, 6.045, 23.573], [0.828, 3.136, 15.189], [1.826, 4.753, 23.204], [7.075, 2.167, 22.107], [1.784, 7.172, 18.054], [2.027, 9.728, 18.334], [0.076, 2.166, 22.105], [5.326, 3.286, 21.811], [8.89, 7.324, 17.946], [3.917, 4.706, 18.999], [7.337, 1.262, 16.185], [5.329, 0.76, 21.624], [8.826, 4.752, 23.205], [0.074, 0.792, 23.577], [9.077, 1.934, 17.844], [0.55, 8.197, 16.113], [4.323, 8.847, 13.673], [1.687, 6.072, 13.989], [7.339, 5.188, 14.67], [-0.481, 0.937, 15.565], [3.962, 3.841, 16.956], [4.033, 5.799, 12.546], [5.906, 6.727, 14.68], [1.192, 8.472, 13.238], [8.962, 9.905, 17.445], [5.323, 7.183, 17.951], [3.395, 7.934, 16.223], [1.784, 4.849, 17.111], [2.844, 9.447, 12.527], [10.176, 4.672, 18.754], [5.487, 2.169, 17.809], [6.997, 8.591, 17.798], [5.157, 0.715, 15.959], [9.518, 2.894, 14.155], [0.128, 6.396, 12.5], [1.815, 5.509, 19.418]]}, "notes_on_the_results": {"known_limit": "Where our DFT code holds a lanthanide's 4f shell in the core, it uses pslibrary's PAW files with an added f projector. That projector was set by agreement with VASP, so a repeat in VASP isn't wholly independent. "}, "run_times": ["melt and quench of 2 cells with the learned potential PET-MAD, 64 runs (165 atoms): 3,005 to 5,240 s each on 4 vCPUs (AMD EPYC).", "r²SCAN relaxation in our DFT code, 128 runs (165 atoms): 149 to 958 s each on 16 vCPUs (AMD EPYC, Intel Xeon).", "HSE06 single point in our DFT code, 4 runs (165 atoms): 611 to 1,019 s each on 16 vCPUs (AMD EPYC, Intel Xeon)."]}